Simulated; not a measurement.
{"series": "Permittivity and gap: perovskite SrZrO₃ with 1 M for Sr and 1 K for Sr in 8 formula units, in the lowest arrangement found, stress-free", "what_changes": "M", "about": "These values are gathered from the members' own records, and the series may have further members that aren't given here. A pair of members is compared in the methods that have both. The methods disagree on it if two put it in opposite orders, each by more than any stated margin, and it's otherwise too close to tell if one is within that margin. Signs are counted likewise. A percentage is null where the mean size is within the margin. Agreement between methods doesn't show that they're right.", "quantities": [{"quantity": "1000 over the mean static permittivity", "methods_and_checks": ["DFT in VASP at 0 K, in small ordered cells, from structures that the learned potential PET-MAD proposed. Each functional has its own relaxations. A ferroelectric cell's permittivity is that of one frozen domain. So a dopant or strain that makes it more polar can lower it here, and yet raise it at room temperature, by bringing the Curie point nearer. No such permittivity has a check against measurements. Of the checks against measurements that bear on such cells, r²SCAN+rVV10 passed 2 and missed 1, as the members' records say. It missed the check of changes with doping and alloying. A doped cell is one arrangement in one shape of cell, either of which can decide the sign of a change."], "members": [{"member": "Bi", "note": "By formal charges, its ions' shifts give a polarisation in µC/cm² of 9 in r²SCAN+rVV10, 7.9 in PBEsol and 5.8 in the LDA. Its own record lists a doubt.", "r²SCAN+rVV10": 24.7, "PBEsol": 19.0, "LDA": 23.0}, {"member": "La", "note": "By formal charges, its ions' shifts give a polarisation in µC/cm² of 4.4 in r²SCAN+rVV10, 5.1 in PBEsol and 5.1 in the LDA. Its own record lists a doubt.", "r²SCAN+rVV10": 29.8, "PBEsol": 27.6, "LDA": 30.9}], "agreement": {"margin": 0.4, "all methods": {"on_each_member's_sign": {"agree": 2, "disagree": 0}, "on_each_pair's_order": {"agree": 1, "disagree": 0}}, "PBEsol against r²SCAN+rVV10": {"on_each_member's_sign": {"agree": 2, "disagree": 0}, "on_each_pair's_order": {"agree": 1, "disagree": 0}, "mean_difference": -3.95, "mean_absolute_difference_as_percent_of_the_mean_size": 14.5, "mean_absolute_difference_in_changes_between_members_as_percent_of_their_mean_size": 68.6}, "LDA against r²SCAN+rVV10": {"on_each_member's_sign": {"agree": 2, "disagree": 0}, "on_each_pair's_order": {"agree": 1, "disagree": 0}, "mean_difference": -0.3, "mean_absolute_difference_as_percent_of_the_mean_size": 5.1, "mean_absolute_difference_in_changes_between_members_as_percent_of_their_mean_size": 54.9}}}, {"quantity": "the permittivity between fields of ±1 MV/cm along the most polarisable axis", "methods_and_checks": ["DFT in VASP at 0 K, in small ordered cells, from structures that the learned potential PET-MAD proposed. Each functional has its own relaxations. For such cells it has no check against measurements. A doped cell is one arrangement in one shape of cell, either of which can decide the sign of a change."], "members": [{"member": "Bi", "note": "The field switches it in PBEsol. Its own record lists a doubt.", "r²SCAN+rVV10": 41.4, "PBEsol": 118.0, "LDA": 69.9}, {"member": "La", "note": "Its own record lists a doubt.", "r²SCAN+rVV10": 35.1, "PBEsol": 38.2, "LDA": 33.9}], "agreement": {"margin": 1.2, "all methods": {"on_each_member's_sign": {"agree": 2, "disagree": 0}, "on_each_pair's_order": {"agree": 1, "disagree": 0}}, "PBEsol against r²SCAN+rVV10": {"on_each_member's_sign": {"agree": 2, "disagree": 0}, "on_each_pair's_order": {"agree": 1, "disagree": 0}, "mean_difference": 39.8, "mean_absolute_difference_as_percent_of_the_mean_size": 104.2, "mean_absolute_difference_in_changes_between_members_as_percent_of_their_mean_size": 1166.7}, "LDA against r²SCAN+rVV10": {"on_each_member's_sign": {"agree": 2, "disagree": 0}, "on_each_pair's_order": {"agree": 1, "disagree": 0}, "mean_difference": 13.7, "mean_absolute_difference_as_percent_of_the_mean_size": 38.8, "mean_absolute_difference_in_changes_between_members_as_percent_of_their_mean_size": 471.4}}}, {"quantity": "the gap, in eV", "methods_and_checks": ["DFT in VASP at 0 K, in small ordered cells, from structures that the learned potential PET-MAD proposed. Each functional has its own relaxations, but for the hybrids and any G₀W₀, which are on the r²SCAN+rVV10 structures. Of the checks against measurements that bear on such cells, HSE06 passed 1 and missed none, as the members' records say. A doped cell is one arrangement in one shape of cell, either of which can decide the sign of a change."], "members": [{"member": "Bi", "note": "Its own record lists a doubt.", "r²SCAN+rVV10": 4.07, "PBEsol": 3.56, "LDA": 3.58, "HSE06": 5.05, "dielectric-dependent hybrid": 5.42}, {"member": "La", "note": "Its own record lists a doubt.", "r²SCAN+rVV10": 4.31, "PBEsol": 3.77, "LDA": 3.8, "HSE06": 5.38, "dielectric-dependent hybrid": 5.79}], "agreement": {"margin": 0.02, "all methods": {"on_each_member's_sign": {"agree": 2, "disagree": 0}, "on_each_pair's_order": {"agree": 1, "disagree": 0}}, "PBEsol against r²SCAN+rVV10": {"on_each_member's_sign": {"agree": 2, "disagree": 0}, "on_each_pair's_order": {"agree": 1, "disagree": 0}, "mean_difference": -0.525, "mean_absolute_difference_as_percent_of_the_mean_size": 12.5, "mean_absolute_difference_in_changes_between_members_as_percent_of_their_mean_size": 12.5}, "LDA against r²SCAN+rVV10": {"on_each_member's_sign": {"agree": 2, "disagree": 0}, "on_each_pair's_order": {"agree": 1, "disagree": 0}, "mean_difference": -0.5, "mean_absolute_difference_as_percent_of_the_mean_size": 11.9, "mean_absolute_difference_in_changes_between_members_as_percent_of_their_mean_size": 8.3}, "HSE06 against r²SCAN+rVV10": {"on_each_member's_sign": {"agree": 2, "disagree": 0}, "on_each_pair's_order": {"agree": 1, "disagree": 0}, "mean_difference": 1.02, "mean_absolute_difference_as_percent_of_the_mean_size": 24.5, "mean_absolute_difference_in_changes_between_members_as_percent_of_their_mean_size": 37.5}, "dielectric-dependent hybrid against r²SCAN+rVV10": {"on_each_member's_sign": {"agree": 2, "disagree": 0}, "on_each_pair's_order": {"agree": 1, "disagree": 0}, "mean_difference": 1.42, "mean_absolute_difference_as_percent_of_the_mean_size": 33.8, "mean_absolute_difference_in_changes_between_members_as_percent_of_their_mean_size": 54.2}}}]}